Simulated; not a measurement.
{"formula": "Cu6TiNbS8", "space_group": "P-4m2", "property": "electric field gradients and quadrupole couplings", "method": {"name": "r²SCAN", "program": "dft", "known_error": "In our tests on 74 crystals, 83 quadrupole couplings of various elements lay typically 10% from the measured ones, and within 25% four times in five, though small ones can be far off."}, "notes": ["The gradients are for atoms at rest. Vzz is the tensor's principal value of largest size. A coupling is the size of eQVzz/h, for the isotope's tabulated quadrupole moment Q (Stone, IAEA, INDC(NDS)-0833, 2021). A site's number counts its element's sites in the structure's order."], "caution": "Some of these results are doubtful; see the notes after them.", "values": {"sites": {"Cu1": {"Vzz_1e21_V_per_m2": -1.21, "asymmetry": 0.0, "Vzz_axis": "along c", "isotope": "63Cu", "quadrupole_coupling_size_MHz": 6.44, "highest_NQR_line_MHz": 3.22}, "Cu2": {"Vzz_1e21_V_per_m2": -0.57, "asymmetry": 0.0, "Vzz_axis": "along c", "isotope": "63Cu", "quadrupole_coupling_size_MHz": 3.05, "highest_NQR_line_MHz": 1.52}, "Cu3": {"Vzz_1e21_V_per_m2": 1.77, "asymmetry": 0.21, "Vzz_axis": "at 89° to its shortest bond (to S)", "isotope": "63Cu", "quadrupole_coupling_size_MHz": 9.43, "highest_NQR_line_MHz": 4.75}, "Ti": {"Vzz_1e21_V_per_m2": -0.08, "asymmetry": 0.0, "isotope": "49Ti", "quadrupole_coupling_size_MHz": 0.478, "highest_NQR_line_MHz": 0.103}, "Nb": {"Vzz_1e21_V_per_m2": 0.23, "asymmetry": 0.0, "isotope": "93Nb", "quadrupole_coupling_size_MHz": 1.81, "highest_NQR_line_MHz": 0.301}, "S1": {"Vzz_1e21_V_per_m2": -5.05, "asymmetry": 0.08, "isotope": "33S", "quadrupole_coupling_size_MHz": 8.47, "highest_NQR_line_MHz": 4.24}, "S2": {"Vzz_1e21_V_per_m2": -7.18, "asymmetry": 0.04, "isotope": "33S", "quadrupole_coupling_size_MHz": 12.0, "highest_NQR_line_MHz": 6.03}}}, "structure": {"cell": {"a": 7.741, "c": 5.478}, "sites": [["Cu", "1a", 0, 0, 0], ["Cu", "1b", 0.5, 0.5, 0], ["Cu", "4i", 0.2511, 0.2511, 0.5], ["Ti", "1c", 0.5, 0.5, 0.5], ["Nb", "1d", 0, 0, 0.5], ["S", "4j", 0.2433, 0, 0.2575], ["S", "4k", 0.2615, 0.5, 0.2606]], "relaxed_in": "r²SCAN", "starting_structure": "a guess, made by putting other elements into another crystal's structure, and relaxing or resizing it with learned potentials"}, "ground_state": {"method": "r²SCAN", "program": "dft", "energy_above_hull_meV_per_atom": 13, "magnetic_order": "none"}, "notes_on_the_results": {"notes": ["At Cu2, a coarser mesh of k-points changes the gradient by 5%.", "By Löwdin's projections, Cu1's d orbitals hold 9.71 electrons, and dxy + dx²−y² − (dxz + dyz)/2 − dz² is +0.05, with z along the axis of Vzz; Cu2's d orbitals hold 9.69 electrons, and dxy + dx²−y² − (dxz + dyz)/2 − dz² is +0.06, with z along the axis of Vzz; Cu3's d orbitals hold 9.70 electrons, and dxy + dx²−y² − (dxz + dyz)/2 − dz² is −0.02, with z along the axis of Vzz. These counts move charge from anions to cations, so they compare only between sites with like neighbours, and to about 0.03 electron. A positive imbalance makes Vzz more positive, but uneven p orbitals, which aren't counted, often outweigh it.", "At Ti, Nb, S1 and S2, a coarser mesh of k-points may change the gradient by up to a quarter, or by 0.04 × 10²¹ V/m² where it is small.", "The remaining notes are on the crystal's structure and ground state.", "The ground state's Fermi level lies about 0.2 eV below a gap of about 1.8 eV, with 1 hole between them for every 16 atoms."]}, "run_times": {"this_property": ["r²SCAN single point with electric field gradients (16 atoms, 588 k-points): 34 s on 16 vCPUs (AMD EPYC).", "r²SCAN single point with electric field gradients (16 atoms, 300 k-points): 80 s on 4 vCPUs (AMD EPYC).", "r²SCAN single point (16 atoms, 648 k-points): 54 s on 16 vCPUs (AMD EPYC).", "Together these used 29 vCPU-minutes."]}}